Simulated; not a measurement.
{"formula": "AgCuAl2O4", "space_group": "P-6m2", "property": "point defect", "of": {"defect": "Cu on Ag's site"}, "method": {"name": "HSE06 supercell at one k-point, with the atoms held where r²SCAN left them after a search in PBEsol, and corrected for its size", "program": "VASP 6.6.1, with our DFT code for the band gap and the permittivities, and pydefect 0.10.1 for the correction", "known_error": "This sort of defect wasn't checked systematically, but donors' levels deeper than 0.1 eV were 0.3 eV from measured ones on average, and anion vacancies' 0.5 eV."}, "notes": ["Charges from +2 to −2 were calculated, in a supercell of 96 atoms whose images lie 9.9 Å apart. There, at one mean-value k-point, away from Γ, VASP relaxed twelve defect structures with PBEsol, and then, with r²SCAN, the best at each charge that the defect held. A relaxation stops, often at its first step in the second functional, once it is predicted to gain under 4 meV more in the first or 8 meV in the second, and that gain is counted. One that runs out of steps may have up to 50 meV left. The size correction (after Kumagai and Oba) uses a static permittivity of 7.4 to 10.7 by axis.", "VASP then ran HSE06 on one of the defect's structures and on the perfect cell, with the atoms held. Those are the states that were stable in r²SCAN or might become so, and the hybrid hasn't tested any other charge. The valence-band top is the perfect cell's highest level, moved by r²SCAN's step from its k-point to the true top, and the gap of 2.3 eV is HSE06's by our DFT code.", "Where Cu has a partly filled d or f shell, its levels are less sure, since its structures and spins are r²SCAN's, and a hybrid too can misplace such a shell.", "An electron that might trap itself beside it wasn't sought. Places off the site weren't searched at a charge of 0, and so small an ion may lie lower at one. Only the nearest neighbours are listed, so longer bonds may be left out.", "The remaining notes are on the crystal's structure and ground state.", "r²SCAN binds monovalent Cu in oxides too weakly against divalent Cu and the metal, by about 0.1 eV for each Cu atom in our test against measurement. So it makes Cu₂O unstable against CuO and Cu, though the real one is stable.", "r²SCAN puts Cu's and Ag's filled d levels too high, so such a compound's gap is typically 0.8 to 1.5 eV too narrow, and can close."], "values": {"host_band_gap_eV": 2.34, "stable_charges": [0], "transition_levels": []}, "structure": {"cell": {"a": 2.864, "c": 11.775}, "sites": [["Ag", "1a", 0, 0, 0], ["Cu", "1d", "1/3", "2/3", 0.5], ["Al", "2i", "2/3", "1/3", 0.2606], ["O", "2g", 0, 0, 0.1794], ["O", "2h", "1/3", "2/3", 0.3421]], "relaxed_in": "r²SCAN", "starting_structure": "a calculated one from the Open Quantum Materials Database"}, "ground_state": {"method": "r²SCAN", "program": "our DFT code", "energy_above_hull_meV_per_atom": 27, "magnetic_order": "none"}, "notes_on_the_results": {"notes": ["The defect is neutral at every Fermi level, with no level found in the gap. No positive state was found to be stable in the gap. No negative state was found to be stable in the gap.", "Counting from the valence-band top, the study from r²SCAN's energies, in the same gap, has no level in the gap.", "At a charge of 0, it has 2 O at 1.98 Å, where Ag had 2 O at 2.11 Å."]}, "run_times": {"this_property": ["Our DFT code, r²SCAN single point (8 atoms, 128 k-points): 7 s on 4 vCPUs (AMD EPYC).", "Our DFT code, HSE06 single point with band energies (8 atoms, 300 k-points, bands at 4 k-points): 55 s on 16 vCPUs (AMD EPYC).", "Our DFT code, r²SCAN single point with band energies (8 atoms, 300 k-points, bands at 4 k-points): 6 s on 4 vCPUs (AMD EPYC).", "Our DFT code, r²SCAN DFPT Γ-point phonons, permittivity and Born charges with their ground state (8 atoms, 300 k-points, further k-points of its own for the field's response): 18 s on 16 vCPUs (AMD EPYC).", "pydefect, finite-size charge corrections, 11 runs: 2 to 3 s each on 4 vCPUs (AMD EPYC), summing to 31 s.", "Its runs, timed or not, include those on the perfect crystal, and the semilocal search for the defect's structures."]}}